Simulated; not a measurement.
{"formula": "Na2CdGe2S6", "space_group": "Cc", "property": "second-order optical susceptibility", "method": {"name": "r²SCAN perturbation theory to third order, for the electrons at low frequency with the ions held", "program": "The DFT code, with our own scripts for the figures over directions", "known_error": "In our tests on 17 crystals with gaps over 1.5 eV in r²SCAN, a main entry was typically 15% from the one measured with infrared light and at worst 3 times it, in NaNO₂, and small entries were far rougher."}, "notes": ["The response has local fields but no excitons, and keeps r²SCAN's own gap, which is about 2.8 eV on its k-mesh, though a mesh can miss the band edges.", "d is half of χ⁽²⁾, in Voigt's notation with x along a, y along b and z normal to both. Symmetry, and Kleinman's at low frequency, gives the entries that aren't listed, and all change sign in the inverted crystal.", "A powder's d is Kurtz and Perry's root mean square over orientations, which ignores phase matching. The largest d is a size, without its sign.", "The remaining notes are on the crystal's structure and ground state.", "The gap in r²SCAN is typically 20 to 30% too narrow, by our tests."], "structure": {"cell": {"a": 7.338, "b": 12.692, "c": 11.657, "beta": 98.74}, "sites": [["Na", "4a", 0, 0.0091, 0], ["Na", "4a", 0.109, 0.3001, 0.6366], ["Cd", "4a", 0.1693, 0.2503, 0.2895], ["Ge", "4a", 0.0419, 0.6385, 0.512], ["Ge", "4a", 0.3565, 0.0234, 0.7637], ["S", "4a", 0.0962, 0.0553, 0.2746], ["S", "4a", 0.1125, 0.4327, 0.8468], ["S", "4a", 0.304, 0.3417, 0.1265], ["S", "4a", 0.3497, 0.1864, 0.8159], ["S", "4a", 0.3707, 0.2804, 0.485], ["S", "4a", 0.3908, -0.0012, 0.575]], "relaxed_in": "r²SCAN", "starting_structure": "a measured one from the Crystallography Open Database"}, "values": {"powder_d_pm_per_V": 4.56, "largest_d_with_pump_and_harmonic_polarised_alike_pm_per_V": 6.3, "light_polarised_for_that_d": "at θ = 80° from z and φ = 133° from x", "d_pm_per_V": {"d12": -4.62, "d31": 4.18, "d13": 3.44, "d33": -3.33, "d11": -2.23, "d32": 0.17}, "refractive_indices_for_light_polarised": {"at θ = 79° from z and φ = 180° from x": 2.025, "along b": 2.108, "at θ = 11° from z and φ = 0° from x": 2.146}, "miller_ratio_pm_per_V": 0.118}, "ground_state": {"method": "r²SCAN", "program": "dft", "energy_above_hull_meV_per_atom": 0, "magnetic_order": "none"}, "notes_on_the_results": {"notes": ["Miller's ratio is the powder's d over the cube of the mean linear susceptibility. The run bounds its own numerical error at 0.01 pm/V in an entry of d."]}, "run_times": {"this_property": ["r²SCAN DFPT Raman tensors and χ⁽²⁾ with their ground state (22 atoms, 32 k-points, further k-points of its own for the field's response): 6.2 min on 16 vCPUs (AMD EPYC)."]}}